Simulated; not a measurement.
{"formula": "Ba4FeTi2O10", "space_group": "Cmce", "property": "phonon spectrum", "method": {"name": "harmonic phonons by finite displacements in r²SCAN+U", "program": "The DFT code for the forces and phonopy 4.13 for the interpolation, with our own scripts for the force constants and sums", "known_error": "In our tests of r²SCAN on magnetic insulators, mostly with a U, the highest optical frequency at Γ, without any longitudinal shift, was typically 1% from the measured one and at worst 35% (17 crystals), and the entropy, which lacks the spins' part, up to 22% too low (4)."}, "notes": ["The force constants are from frozen waves at 6 distinct wavevectors, on a superlattice that is at least 11 Å across.", "The LO–TO splitting is from Born charges and ε∞ found by perturbation theory with PBEsol+U, on the crystal as relaxed in PBEsol+U, with a U of 3.5 eV on Fe, so the longitudinal modes and the highest frequency are less sure than the rest.", "The sums over the modes are given whether or not the crystal survives to each temperature, and leave out anharmonicity, thermal expansion and the spins' part.", "An instability between the calculated wavevectors could be missed, as could a weak one to a uniform strain.", "The Debye temperature is that of a Debye spectrum with the same mean frequency, and can lie far from the usual one, which rests on the sound waves.", "The dispersion's lines are in the reciprocal axes of the conventional cell, and run from Γ up to the wave that doubles the primitive cell. A point with * is interpolated, which is least sure for the lowest branches, and can make a real mode imaginary. At ζ = 0 the longitudinal modes have their shift for that direction. Only the lowest and the highest modes are listed, and … stands for the rest.", "Wavevectors q are in the reciprocal axes of the conventional cell. After ≡ comes the shortest equivalent one.", "The remaining notes are on the crystal's structure and ground state.", "In our tests on oxides, the gap in r²SCAN with a U missed measured ones by 0.5 eV on average, and was about as often too wide as too narrow.", "r²SCAN+U can choose the wrong magnetic order, or give one to a crystal that really has none."], "caution": "The crystal's structure or ground state is in some doubt; see the notes after the results.", "values": {"has_imaginary_modes": false, "highest_frequency_cm-1": 799, "optical_frequencies_at_gamma_cm-1": [57, 58, 65, 66, 66, 69, 76, 79, 89, 91, 95, 96, 96, 107, 107, 109, 112, 113, 116, 126, 126, 127, 127, 136, 140, 144, 148, 149, 152, 157, 158, 165, 166, 169, 180, 199, 199, 212, 218, 221, 224, 230, 237, 243, 263, 275, 276, 277, 278, 281, 286, 301, 303, 313, 331, 334, 340, 341, 357, 377, 383, 384, 385, 401, 407, 408, 419, 421, 422, 425, 428, 429, 438, 445, 455, 463, 464, 475, 483, 483, 506, 508, 517, 537, 542, 544, 552, 555, 556, 559, 592, 596, 610, 649, 665, 709, 711, 776, 797], "frequencies_at_zone_boundary_cm-1": {"q = (0, 0, 1/2)": [37, 37, 40, 40, 57, 57, 68, 68, 75, 75, 87, 87, 87, 87, 100, 100, 107, 107, 112, 112, 116, 116, 123, 123, 131, 131, 135, 135, 144, 144, 146, 146, 161, 161, 173, 173, 183, 183, 189, 189, 220, 220, 222, 222, 237, 237, 257, 257, 268, 268, 278, 278, 288, 288, 317, 317, 326, 326, 345, 345, 374, 374, 375, 375, 388, 388, 401, 401, 414, 414, 421, 421, 425, 425, 441, 441, 454, 454, 461, 461, 478, 478, 499, 499, 528, 528, 543, 543, 555, 555, 558, 558, 594, 594, 609, 609, 670, 670, 710, 710, 799, 799], "q = (1, 0, 0) ≡ (0, 1, 0)": [50, 54, 61, 62, 66, 67, 72, 78, 83, 85, 87, 90, 93, 94, 100, 103, 107, 108, 109, 110, 111, 116, 119, 122, 123, 128, 137, 139, 139, 140, 145, 145, 146, 155, 162, 167, 180, 188, 203, 214, 216, 219, 219, 223, 240, 241, 250, 270, 274, 275, 280, 285, 290, 291, 298, 302, 310, 336, 336, 337, 340, 358, 359, 380, 385, 399, 401, 404, 408, 419, 419, 420, 421, 422, 429, 444, 448, 450, 451, 462, 473, 480, 480, 513, 518, 520, 525, 539, 552, 555, 556, 569, 578, 592, 594, 596, 661, 663, 749, 778, 781, 795], "q = (1, 0, 1/2) ≡ (0, 1, 1/2)": [51, 51, 66, 66, 68, 68, 71, 71, 80, 80, 92, 92, 97, 97, 103, 103, 104, 104, 108, 108, 114, 114, 116, 116, 126, 126, 130, 130, 139, 139, 139, 139, 162, 162, 176, 176, 185, 185, 192, 192, 217, 217, 228, 228, 246, 246, 252, 252, 272, 272, 282, 282, 292, 292, 317, 317, 330, 330, 337, 337, 342, 342, 373, 373, 385, 385, 402, 402, 410, 410, 420, 420, 426, 426, 438, 438, 442, 442, 464, 464, 475, 475, 489, 489, 521, 521, 530, 530, 555, 555, 562, 562, 588, 588, 595, 595, 663, 663, 756, 756, 794, 794], "q = (1/2, 1/2, 0)": [54, 54, 68, 68, 76, 76, 81, 81, 89, 89, 89, 89, 92, 92, 96, 96, 106, 106, 108, 108, 113, 113, 121, 121, 130, 130, 138, 138, 150, 150, 164, 164, 178, 178, 196, 196, 200, 200, 215, 215, 221, 221, 225, 225, 246, 246, 264, 264, 274, 274, 287, 287, 301, 301, 304, 304, 311, 311, 329, 329, 347, 347, 375, 375, 392, 392, 412, 412, 414, 414, 426, 426, 436, 436, 440, 440, 448, 448, 456, 456, 465, 465, 490, 490, 512, 512, 528, 528, 534, 534, 575, 575, 592, 592, 639, 639, 656, 656, 750, 750, 762, 762], "q = (1/2, 1/2, 1/2)": [59, 59, 64, 64, 78, 78, 82, 82, 87, 87, 90, 90, 93, 93, 94, 94, 103, 103, 106, 106, 113, 113, 127, 127, 130, 130, 144, 144, 149, 149, 164, 164, 169, 169, 198, 198, 208, 208, 210, 210, 212, 212, 236, 236, 244, 244, 252, 252, 283, 283, 295, 295, 296, 296, 299, 299, 314, 314, 331, 331, 356, 356, 360, 360, 397, 397, 411, 411, 417, 417, 428, 428, 429, 429, 440, 440, 443, 443, 459, 459, 465, 465, 492, 492, 520, 520, 521, 521, 532, 532, 576, 576, 592, 592, 641, 641, 655, 655, 752, 752, 760, 760]}, "dispersion_cm-1": {"(ζ, 0, 0)": {"ζ = 0": [0, 0, 0, 57, 58, 65, 66, 66, 69, 76, 79, 89, 91, 95, 96, 99, 107, "…", 679, 709, 711, 776, 797], "ζ = 1/2*": [53, 57, 65, 69, 72, 74, 79, 84, 86, 87, 88, 90, 95, 96, 98, "…", 664, 747, 752, 758, 766], "ζ = 1": [50, 54, 61, 62, 66, 67, 72, 77, 83, 85, 87, 90, 93, 94, 100, "…", 663, 749, 778, 781, 795]}, "(0, ζ, 0)": {"ζ = 0": [0, 0, 0, 57, 58, 66, 66, 66, 69, 76, 79, 90, 91, 95, 96, 96, 107, "…", 665, 711, 776, 779, 797], "ζ = 1/2*": [36, 37, 51, 62, 62, 67, 68, 73, 74, 79, 80, 89, 92, 96, 97, "…", 665, 735, 776, 780, 797], "ζ = 1": [50, 54, 61, 62, 66, 67, 72, 77, 83, 85, 87, 90, 93, 94, 100, "…", 663, 749, 778, 781, 795]}, "(0, 0, ζ)": {"ζ = 0": [0, 0, 0, 57, 65, 65, 66, 69, 71, 76, 79, 89, 91, 95, 96, 101, 107, "…", 670, 709, 711, 797, 797], "ζ = 1/4*": [19, 21, 32, 54, 55, 61, 64, 71, 78, 79, 81, 83, 90, 92, 98, "…", 671, 709, 711, 798, 798], "ζ = 1/2": [37, 37, 40, 40, 57, 57, 68, 68, 75, 75, 87, 87, 87, 87, 100, 100, 107, 107, 112, 112, 116, 116, 123, 123, 131, 131, 135, 135, 144, 144, "…", 594, 594, 609, 609, 670, 670, 710, 710, 799, 799]}}, "density_of_states": {"bin_width_cm-1": 40, "percent_of_modes": [0, 8, 14, 8, 7, 7, 5, 7, 5, 4, 9, 6, 4, 5, 4, 1, 2, 0, 2, 2]}, "mean_frequency_cm-1": 310, "mean_frequency_by_element_cm-1": {"Ba": 101, "Fe": 339, "Ti": 330, "O": 386}, "debye_temperature_of_the_mean_frequency_K": 594, "widest_gap_cm-1": 30, "branch_groups": [{"branches": 98, "range_cm-1": [0, 679], "kinetic_energy_percent": {"O": 58, "Ba": 24, "Ti": 12}}, {"branches": 4, "range_cm-1": [709, 799], "kinetic_energy_percent": {"O": 89}}], "zero_point_energy_meV_per_atom": 57.6, "vibrational_free_energy_meV_per_atom": {"50 K": 57, "100 K": 55, "200 K": 43, "298 K": 22, "600 K": -78, "1000 K": -266}, "vibrational_entropy_J_per_K_mol_atoms": {"50 K": 2.2, "100 K": 7.1, "200 K": 16.2, "298 K": 23.5, "600 K": 39.0, "1000 K": 51.2}, "isochoric_heat_capacity_J_per_K_mol_atoms": {"50 K": 4.5, "100 K": 9.7, "200 K": 16.6, "298 K": 20.1, "600 K": 23.5, "1000 K": 24.4}, "isochoric_specific_heat_at_298_K_J_per_g_K": 0.397, "mean_on_site_force_constant_N_per_m": {"Ba": 100, "Fe": 473, "Ti": 383, "O": 169}, "rms_displacement_along_one_axis_at_298_K_Å": {"Ba": 0.087, "Fe": 0.065, "Ti": 0.067, "O": 0.095}, "rms_displacement_along_one_axis_at_0_K_Å": {"Ba": 0.037, "Fe": 0.036, "Ti": 0.038, "O": 0.06}, "rms_displacement_by_axis_at_298_K_Å": {"Ba": {"a": 0.081, "b": 0.079, "c": 0.1}, "Fe": {"a": 0.062, "b": 0.068, "c": 0.065}, "Ti": {"a": 0.064, "b": 0.07, "c": 0.066}, "O": {"a": 0.091, "b": 0.09, "c": 0.102}}}, "structure": {"cell": {"a": 5.778, "b": 13.341, "c": 12.882}, "sites": [["Ba", "8f", 0, 0.034, 0.362], ["Ba", "8f", 0, 0.2379, 0.1013], ["Fe", "4a", 0, 0, 0], ["Ti", "8f", 0, 0.1318, 0.8476], ["O", "8e", 0.25, 0.3815, 0.25], ["O", "8f", 0, 0.036, 0.1402], ["O", "8f", 0, 0.2336, 0.3577], ["O", "16g", 0.221, 0.1026, 0.9651]], "relaxed_in": "r²SCAN+U (U = 2.5 eV on Fe and 1.4 eV on Ti)", "starting_structure": "a guess, made by putting other elements into another crystal's structure, and relaxing or resizing it with learned potentials"}, "ground_state": {"method": "r²SCAN+U", "program": "dft", "energy_above_hull_meV_per_atom": 8, "magnetic_order": "ferromagnetic", "kind_of_order_is_decided_in_this_method": false}, "notes_on_the_results": {"notes": ["The optical frequencies at Γ are without the shift of the longitudinal modes, which takes none above the highest.", "The zone's boundary is listed only where a wave doubles the cell. The softest mode there has 68% of its kinetic energy on Ba, 17% on O and 11% on Ti, and moves the atoms mostly along a.", "The forces are those of its calculated ferromagnetic order at 0 K.", "The remaining notes are on the crystal's structure and ground state.", "The magnetic order is undecided, since the lowest states are too close to rank with confidence.", "The gap depends on the order: in r²SCAN+U and on the same k-points, another state, with opposed spins and no net moment, has a gap that is 0.11 eV wider."]}, "run_times": {"this_property": ["r²SCAN+U single point, 137 runs (spin-polarised): from 74 s (34 atoms, 64 k-points) to 11 min (68 atoms, 32 k-points) on 16 vCPUs, summing to 11 h.", "PBEsol+U single point, 2 runs (34 atoms, 24 k-points, spin-polarised): 65 to 79 s each on 4 vCPUs (Intel Xeon).", "PBEsol+U single point (34 atoms, 80 k-points, spin-polarised): 34 s on 16 vCPUs (Intel Xeon).", "PBEsol+U search for the lowest filling of the orbitals (34 atoms, 12 k-points, spin-polarised, light settings): 7.4 min on 4 vCPUs (Intel Xeon).", "PBEsol+U relaxation (34 atoms, 24 k-points, spin-polarised, 7 steps): 60 s on 16 vCPUs (Intel Xeon).", "PBEsol+U single point with band energies, 2 runs (34 atoms, 80 k-points, spin-polarised): 62 s (bands at 50 k-points) and 71 s (bands at 19 k-points) on 16 vCPUs (Intel Xeon).", "PBEsol+U DFPT permittivity and Born charges with their ground state (34 atoms, 40 k-points, further k-points of its own for the field's response, spin-polarised): 5.2 min on 16 vCPUs (Intel Xeon).", "phonopy, phonon spectrum and thermal properties from given force constants (34 atoms): 8 s on 4 vCPUs (AMD EPYC).", "phonopy, phonon density of states from given force constants (34 atoms): 4 s on 4 vCPUs (AMD EPYC).", "phonopy, phonon dispersion from given force constants (34 atoms): 2 s on 4 vCPUs (AMD EPYC).", "Together these used 174 vCPU-hours."]}}